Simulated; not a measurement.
{"formula": "Ti3O5(OH)2", "space_group": "C2/m", "property": "relaxed structure and ground state", "method": {"name": "r²SCAN0", "program": "dft", "in_general": "The crystal is relaxed with density functional theory in a plane-wave PAW code, using r²SCAN0, a hybrid of r²SCAN with a quarter of exact exchange, with spin. DFT starts from a learned potential's guess (PET-MAD or PET-OMat) where that lies near the starting structure, and from the starting structure too where the guess goes far. A few collinear magnetic orders are tried wherever a moment survives, and the relaxation keeps the starting symmetry unless such an order lowers it. All this is at 0 K, for perfectly ordered crystals, without zero-point energy, spin–orbit coupling, a Hubbard U or long-range dispersion forces. Here r²SCAN relaxes each crystal first and searches its magnetic orders. r²SCAN0 then relaxes it again on a coarser k-mesh, and its energy is corrected to the usual mesh by the change that r²SCAN shows between the two. In HSE06, where we tested it, that leaves an error of about 2 meV per atom in an insulator, and up to 20 in a metal. Where both functionals give a crystal no moments and a gap of over 0.15 eV, and r²SCAN shows that the coarser mesh displaces its structure, that is corrected in the same way."}, "structure": {"cell": {"a": 16.058, "b": 3.712, "c": 9.359, "beta": 99.05}, "sites": [["Ti", "4i", 0.1251, 0, 0.3463], ["Ti", "4i", 0.1753, 0, 0.0143], ["Ti", "4i", 0.2293, 0, 0.7148], ["O", "4i", 0.0179, 0, 0.3545], ["O", "4i", 0.082, 0, 0.114], ["O", "4i", 0.1362, 0, 0.8299], ["O", "4i", 0.1713, 0, 0.5433], ["O", "4i", 0.2391, 0, 0.2454], ["O", "4i", 0.2927, 0, 0.9558], ["O", "4i", 0.3451, 0, 0.6715], ["H", "4i", 0.022, 0, 0.101], ["H", "4i", 0.0398, 0, 0.6939]], "relaxed_in": "r²SCAN0", "starting_structure": "a calculated one from the Materials Project", "before_relaxation": {"space_group": "C2/m", "cell": {"a": 16.74, "b": 3.778, "c": 9.507, "beta": 100.28}, "sites": [["Ti", "4i", 0.1271, 0, 0.3397], ["Ti", "4i", 0.1771, 0, 0.007], ["Ti", "4i", 0.2311, 0, 0.7113], ["O", "4i", 0.0217, 0, 0.3448], ["O", "4i", 0.0868, 0, 0.1059], ["O", "4i", 0.1393, 0, 0.8204], ["O", "4i", 0.1746, 0, 0.5368], ["O", "4i", 0.2386, 0, 0.2476], ["O", "4i", 0.2925, 0, 0.9601], ["O", "4i", 0.3452, 0, 0.6755], ["H", "4i", 0.0282, 0, 0.0948], ["H", "4i", 0.037, 0, 0.6942]]}}, "values": {"volume_Å3_per_atom": 11.48, "density_g_per_cm3": 3.11, "band_gap_eV": 6.0, "least_direct_gap_eV": 6.07, "magnetic_order": "none"}, "notes_on_the_results": {"notes": ["Relaxed Ti₃O₅(OH)₂: space group C2/m, 24 atoms in the primitive cell, 11.48 Å³ per atom, 3.11 g/cm³", "Neighbours: Ti1 has 6 O (4 at 1.74 to 1.93 and 2 at 2.18 to 2.19 Å) [TiO₆ octahedron, uneven bonds, angles 74 to 105°]. Ti2 has 6 O at 1.74 to 2.24 Å [TiO₆ octahedron, uneven bonds, angles 78 to 107°]. Ti3 has 6 O (1 at 1.72, 4 at 1.94 to 1.98 and 1 at 2.32 Å) [TiO₆ octahedron, uneven bonds, angles 74 to 105°]. O1 has 1 H at 0.96 Å and 1 Ti at 1.74 Å. O2 has 1 H at 0.95 Å and 2 Ti at 1.88 and 2.18 Å (Ti–O–Ti 110°). O3 has 2 Ti at 1.74 and 1.98 Å (111° apart). O4 has 2 Ti at 1.72 and 1.88 Å (171° apart). O5 has 4 Ti (2 at 1.94, 1 at 2.19 and 1 at 2.24 Å, the nearest two 145° apart). O6 has 4 Ti (2 at 1.93, 1 at 2.04 and 1 at 2.32 Å). O7 has 3 Ti (2 at 1.93 and 1 at 1.96 Å). H1 has 1 O at 0.95 Å, and faces 1 O at 2.40 Å (O–H···O 132°). H2 has 1 O at 0.96 Å, and faces 1 O at 1.84 Å (O–H···O 165°). The shortest Ti–Ti distance is 3.06 Å.", "The strongest bonds, judged by their lengths, form layers, and the shortest contact between those is O–H at 1.84 Å. Between atoms other than H it is O–O at 2.78 Å.", "DFT ends in this structure both from the starting structure and from a learned potential's guess. Those two relaxations were in r²SCAN, from whose result r²SCAN0 went on.", "Formation energy: −2.749 eV per atom, from ω-Ti (space group P6/mmm; r²SCAN0 puts this form 25 meV per atom lower than hcp Ti), O₂ molecules and H₂ molecules.", "Magnetism: no moments.", "r²SCAN had relaxed the crystal to 11.62 Å³ per atom.", "Band gap (r²SCAN0): 6.00 eV, indirect, from a point near k = (0.9, 0.33, −0.07) to the zone-boundary point k = (1, 0, 0). The least direct gap is 6.07 eV, at a point near k = (0.23, 0, 0.27). On this structure r²SCAN's gap is 3.68 eV, and its least direct gap is 3.74 eV. Here k is in the reciprocal axes of the conventional cell."]}, "run_times": {"this_calculation": ["r²SCAN single point, 3 runs (24 atoms): from 4 s (15 k-points) to 10 s (36 k-points, spin-polarised) on 4 vCPUs (AMD EPYC), summing to 24 s.", "r²SCAN single point (24 atoms, 150 k-points): 9 s on 16 vCPUs (Intel Xeon).", "r²SCAN relaxation, 4 runs (24 atoms): from 6 s (24 k-points, 5 steps) to 13 s (36 k-points, 11 steps) on 16 vCPUs (AMD EPYC), summing to 34 s.", "r²SCAN0 relaxation (24 atoms, 15 k-points, 8 steps): 1.9 min on 16 vCPUs (Intel Xeon).", "r²SCAN single point with band energies, 2 runs (24 atoms, 36 k-points): 5 s (bands at 40 k-points) and 11 s (bands at 90 k-points) on 16 vCPUs.", "r²SCAN0 single point with band energies (24 atoms, 25 k-points, bands at 6 k-points): 24 s on 16 vCPUs (AMD EPYC).", "Together these used 54 vCPU-minutes."]}}